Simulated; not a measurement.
{"formula": "C10H8Er2N4O14S", "space_group": "C2/c", "property": "electric field gradients and quadrupole couplings", "method": {"name": "r²SCAN+rVV10", "program": "our DFT code", "known_error": "In our tests on 74 crystals, 83 quadrupole couplings of various elements lay typically 10% from the measured ones, and within 25% four times in five, though small ones can be far off."}, "notes": ["The gradients are for atoms at rest. Vzz is the tensor's principal value of largest size. A coupling is the size of eQVzz/h, for the isotope's tabulated quadrupole moment Q (Stone, IAEA, INDC(NDS)-0833, 2021). A site's number counts its element's sites in the structure's order.", "Our tests had no ²H, and no ¹⁴N in a molecule. Where water or a CH₃, NH₃ or NH₄ group turns, a measured coupling is an average, and can be far smaller.", "Any hyperfine field from the 4f moments of Er is left out.", "The remaining notes are on the crystal's structure and ground state.", "Er is calculated as trivalent, with its 4f electrons held in the core, so their moment and levels are left out. Its PAW file is pslibrary's, regenerated with an added f projector that was set by agreement with VASP.", "The gap in r²SCAN+rVV10 is usually too narrow, but the 4f levels that are left out, above all Pr's and Tb's, can really lie inside a wide gap, and make the real one narrower still."], "caution": "Some of these results are doubtful; see the notes after them.", "values": {"sites": {"Er": {"Vzz_1e21_V_per_m2": null}, "C1": {"Vzz_1e21_V_per_m2": -2.45, "asymmetry": 0.28}, "C2": {"Vzz_1e21_V_per_m2": -1.96, "asymmetry": 0.49}, "C3": {"Vzz_1e21_V_per_m2": -1.47, "asymmetry": 0.23}, "C4": {"Vzz_1e21_V_per_m2": 3.25, "asymmetry": 0.2}, "C5": {"Vzz_1e21_V_per_m2": 3.54, "asymmetry": 0.33}, "O1": {"Vzz_1e21_V_per_m2": 12.6, "asymmetry": 0.1, "isotope": "17O", "quadrupole_coupling_size_MHz": 7.79, "highest_NQR_line_MHz": 2.33}, "O2": {"Vzz_1e21_V_per_m2": 13.0, "asymmetry": 0.09, "isotope": "17O", "quadrupole_coupling_size_MHz": 8.04, "highest_NQR_line_MHz": 2.41}, "O3": {"Vzz_1e21_V_per_m2": -12.9, "asymmetry": 0.73, "isotope": "17O", "quadrupole_coupling_size_MHz": 7.96, "highest_NQR_line_MHz": 2.2}, "O4": {"Vzz_1e21_V_per_m2": -12.9, "asymmetry": 0.67, "isotope": "17O", "quadrupole_coupling_size_MHz": 8.0, "highest_NQR_line_MHz": 2.24}, "O5": {"Vzz_1e21_V_per_m2": -10.6, "asymmetry": 0.95, "isotope": "17O", "quadrupole_coupling_size_MHz": 6.54, "highest_NQR_line_MHz": 1.74}, "O6": {"Vzz_1e21_V_per_m2": -13.7, "asymmetry": 0.52, "isotope": "17O", "quadrupole_coupling_size_MHz": 8.48, "highest_NQR_line_MHz": 2.43}, "O7": {"Vzz_1e21_V_per_m2": -12.9, "asymmetry": 0.81, "isotope": "17O", "quadrupole_coupling_size_MHz": 7.97, "highest_NQR_line_MHz": 2.18}, "N1": {"Vzz_1e21_V_per_m2": -3.65, "asymmetry": 0.54, "Vzz_axis": "at 89° to the line to its nearest atom, an H", "isotope": "14N", "quadrupole_coupling_size_MHz": 1.8, "highest_NQR_line_MHz": 1.6}, "N2": {"Vzz_1e21_V_per_m2": -6.51, "asymmetry": 0.21, "Vzz_axis": "at 51° to its shortest bond (to C)", "isotope": "14N", "quadrupole_coupling_size_MHz": 3.22, "highest_NQR_line_MHz": 2.58}, "H1": {"Vzz_1e21_V_per_m2": 2.77, "asymmetry": 0.09, "isotope": "2H", "quadrupole_coupling_size_MHz": 0.191, "highest_NQR_line_MHz": 0.148}, "H2": {"Vzz_1e21_V_per_m2": 3.16, "asymmetry": 0.14, "isotope": "2H", "quadrupole_coupling_size_MHz": 0.219, "highest_NQR_line_MHz": 0.172}, "H3": {"Vzz_1e21_V_per_m2": 2.93, "asymmetry": 0.14, "isotope": "2H", "quadrupole_coupling_size_MHz": 0.202, "highest_NQR_line_MHz": 0.158}, "H4": {"Vzz_1e21_V_per_m2": 3.95, "asymmetry": 0.1, "isotope": "2H", "quadrupole_coupling_size_MHz": 0.273, "highest_NQR_line_MHz": 0.211}, "S": {"Vzz_1e21_V_per_m2": -1.27, "asymmetry": 0.4, "isotope": "33S", "quadrupole_coupling_size_MHz": 2.13, "highest_NQR_line_MHz": 1.09}}}, "structure": {"cell": {"a": 20.683, "b": 6.544, "c": 12.877, "beta": 107.04}, "sites": [["Er", "8f", 0.1476, 0.0783, 0.2892], ["C", "8f", 0.0836, 0.4825, 0.0935], ["C", "8f", 0.1259, 0.3877, 0.9625], ["C", "8f", 0.132, 0.2319, 0.0376], ["C", "8f", 0.1545, 0.4129, 0.8707], ["C", "8f", 0.163, 0.0276, 0.0477], ["O", "8f", 0.0429, 0.0921, 0.7007], ["O", "8f", 0.0482, 0.1624, 0.3319], ["O", "8f", 0.1639, 0.4093, 0.341], ["O", "8f", 0.1703, 0.256, 0.8277], ["O", "8f", 0.1709, 0.058, 0.6395], ["O", "8f", 0.1794, 0.057, 0.4726], ["O", "8f", 0.2385, 0.4023, 0.6787], ["N", "8f", 0.0948, 0.4569, 0.5004], ["N", "8f", 0.1065, 0.2947, 0.1194], ["H", "8f", 0.0599, 0.4204, 0.6396], ["H", "8f", 0.0803, 0.3226, 0.4602], ["H", "8f", 0.2134, 0.2738, 0.6525], ["H", "8f", 0.2203, 0.4465, 0.7364], ["S", "4e", 0, 0.0319, 0.25]], "relaxed_in": "r²SCAN+rVV10", "starting_structure": "a measured one from the Crystallography Open Database"}, "ground_state": {"method": "r²SCAN+rVV10", "program": "our DFT code", "energy_above_hull_meV_per_atom": 98, "magnetic_order_without_4f_moments": "none"}, "notes_on_the_results": {"notes": ["In 10²¹ V/m², Vzz comes out as −8.09 (asymmetry 0.79) at Er. That isn't given as a value, since the 4f electrons are frozen as a round shell, which leaves out their own gradient.", "By Löwdin's projections, N1's p orbital along the axis of Vzz holds 1.45 electrons, and the two across it 1.25 each on average; N2's p orbital along the axis of Vzz holds 1.52 electrons, and the two across it 1.20 each on average. These counts move charge from anions to cations, so they compare only between sites with like neighbours, and to about 0.03 electron. In our tests such counts followed large changes of a gradient, but not always those of about 10%.", "Where the asymmetry is near 1, Vzz's sign and axis say little."]}, "run_times": {"this_property": ["Our DFT code, r²SCAN+rVV10 single point with electric field gradients (78 atoms, 60 k-points): 45 s on 16 vCPUs (AMD EPYC).", "Our DFT code, r²SCAN+rVV10 single point (78 atoms, 60 k-points): 80 s on 16 vCPUs (AMD EPYC).", "Together these used 33 vCPU-minutes."]}}